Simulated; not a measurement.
{"formula": "BaTi2P2O", "space_group": "P4/mmm", "property": "orbital make-up of the electronic states", "method": {"name": "r²SCAN, with Löwdin's projections of the states", "program": "our DFT code", "known_error": "In our tests on 61 crystals, our DFT code and VASP agreed within 0.05 eV on a centre and 1 point on a share nine times in ten, but another choice of orbitals often changes a share by 10 to 60% of itself, and typically moves a centre by 0.1 eV, or by 0.3 for an early metal's d and 0.7 for a metal's p."}, "notes": ["Our DFT code projects the states on free atoms' orbitals, made orthogonal by Löwdin's method, and our own script averages over energy, so counts and shares are approximate.", "A shell's centre is the mean energy of the middle 80% of its filled states, over all its element's atoms, and its marks are the means around their 10% and 90% points. Its count includes its share of the bonds, so a formally empty shell has one too.", "What a shell has below the lowest energy that is counted, as in the 2s bands of N, O and F, is left out, so its count can be short.", "Energies are from the Fermi level, and states are counted down to −12 eV, or −17 for Ba 5p. A shell may have gaps between its marks, so its centre is a mean and needn't be a level. Weight in a distant band can pull a mark far out, and the centre too.", "Densities of states are of both spins, and are converged to about 5%, except beside narrow peaks and in dips. Those at the Fermi level are averaged over about 0.1 eV, so beside a steep edge they take in its tail.", "The rest of the states lies in shells that aren't named, such as most elements' outer s, or in no orbital, as between the atoms. Most metals' empty p shells aren't projected on, so their neighbours' counts and shares take in part of that weight.", "The empty d shell of Ba is projected on for the shares, and not for the counts.", "The d shell of Ba is wide enough to take in part of the neighbours' states, so its weight at the Fermi level can be too high.", "These states are calculated without spin–orbit coupling, which would split Ba 5p."], "caution": "The crystal's structure or ground state is in some doubt; see the notes after the results.", "structure": {"cell": {"a": 4.003, "c": 7.136}, "sites": [["Ba", "1a", 0, 0, 0], ["Ti", "2e", 0, 0.5, 0.5], ["P", "2h", 0.5, 0.5, 0.2645], ["O", "1b", 0, 0, 0.5]], "relaxed_in": "r²SCAN", "starting_structure": "a calculated one from the Alexandria database"}, "values": {"filled_shells": {"Ba 5p": {"electrons_per_atom": 6.0, "centre_eV": -14.04, "lower_mark_eV": -14.4, "upper_mark_eV": -13.4}, "Ti 3d": {"electrons_per_atom": 2.6, "centre_eV": -2.97, "lower_mark_eV": -7.7, "upper_mark_eV": -0.3}, "P 3p": {"electrons_per_atom": 4.3, "centre_eV": -2.87, "lower_mark_eV": -4.2, "upper_mark_eV": -1.3}, "O 2p": {"electrons_per_atom": 4.9, "centre_eV": -6.57, "lower_mark_eV": -7.7, "upper_mark_eV": -5.1}}, "states_at_the_fermi_level_per_eV_per_atom": 0.22, "mean_states_per_eV_per_atom_in_ranges_from_the_fermi_level": {"−1.5 to 0 eV": 0.33, "−0.3 to 0 eV": 0.39, "0 to 0.3 eV": 0.34, "0 to 1.5 eV": 0.71}, "shares_at_the_fermi_level_percent": {"Ti 3d": 63, "P 3p": 22, "Ba 5d": 7, "O 2p": 1, "the rest": 7}, "states_at_the_fermi_level_per_eV_per_atom_of_its_element": {"Ba 5d": 0.09, "Ti 3d": 0.42, "P 3p": 0.15, "O 2p": 0.018}}, "ground_state": {"method": "r²SCAN", "program": "our DFT code", "energy_above_hull_meV_per_atom": 46, "magnetic_order": "antiferromagnetic"}, "notes_on_the_results": {"notes": ["Within 1.5 eV of the Fermi level the density of states, per eV and atom and averaged over about 0.1 eV, is highest (1.24) at the upper end of that range. Within 1.5 eV of the Fermi level it is lowest (0.20) at −0.75 eV.", "The remaining notes are on the crystal's structure and ground state.", "DFT often gives a metal weak moments that the real one lacks, so this one's may not be real.", "In its magnetic order, a distortion shifts atoms by up to 0.02 Å, which is averaged out in the structure that is given."]}, "run_times": {"this_property": ["Our DFT code, r²SCAN single point with density of states, 2 runs (24 atoms, 5×5×5 k-mesh, 10×10×10 k-mesh for the density of states, spin-polarised): 82 s to 2.5 min each on 16 vCPUs (Intel Xeon).", "Of these, the runs added for the analysis of the shells (methods run: r²SCAN) used 40 vCPU-minutes.", "Of these, the runs added for the analysis of the Fermi level (methods run: r²SCAN) used 22 vCPU-minutes.", "A calculation may also rest on runs that weren't added for it."]}}